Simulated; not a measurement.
{"formula": "As5Se8", "space_group": "F-43m", "property": "relaxed structure and formation energy", "method": {"name": "r²SCAN+rVV10", "program": "dft", "known_error": "On compounds with a large volume per atom in our tests, it missed measured formation enthalpies by 0.06 eV per atom and volumes by 1.7% on average. Its competing phases and elements may have used one too. Put on one zero, their energies agreed within 0.13 meV per atom in nine of ten, but about one magnetic run in fifty ended in another state."}, "notes": ["A learned potential took the relaxation's first steps, and DFT finished it. No distortion of lower symmetry was looked for, except any that an order of spins or orbitals brings, so the crystal may be unstable against one.", "The hull is built from a list of measured and predicted phases of these elements, in the same method. Most of those were relaxed by a learned potential and then loosely by DFT, which in a few left the potential's cell as it was.", "The states at the Fermi level are averaged over about 0.1 eV.", "A label such as As1 counts that element's sites, in the structure's order.", "The formation energy is relative to grey As and trigonal Se.", "Our list of phases has no other structure of this formula, so none was compared."], "structure": {"cell": {"a": 11.023}, "sites": [["As", "4a", 0, 0, 0], ["As", "16e", 0.3859, 0.3859, 0.3859], ["Se", "16e", 0.1272, 0.1272, 0.1272], ["Se", "16e", 0.619, 0.619, 0.619]], "relaxed_in": "r²SCAN+rVV10", "before_relaxation": {"source": "a calculated one from the Alexandria database", "space_group": "F-43m", "cell": {"a": 11.199}, "sites": [["As", "4a", 0, 0, 0], ["As", "16e", 0.3859, 0.3859, 0.3859], ["Se", "16e", 0.1279, 0.1279, 0.1279], ["Se", "16e", 0.6175, 0.6175, 0.6175]]}}, "values": {"formation_energy_eV_per_atom": -0.039, "energy_above_hull_meV_per_atom": 92, "cohesive_energy_eV_per_atom": 2.88, "band_gap_eV": 0.0, "states_at_fermi_level_per_eV_per_atom": 0.28, "unenhanced_sommerfeld_coefficient_mJ_per_K2_per_mol_of_atoms": 0.66, "density_g_per_cm3": 4.99, "volume_Å3_per_atom": 25.76, "magnetic_order": "none", "dimensions_of_bonding": 3, "is_polar": false, "nearest_neighbours_Å": {"As–Se": 2.43}, "neighbours": {"As1": "4 Se at 2.43 Å [AsSe₄ tetrahedron]", "As2": "6 Se (3 at 2.57 and 3 at 2.86 Å)", "Se1": "4 As (1 at 2.43 and 3 at 2.86 Å)", "Se2": "3 As at 2.57 Å"}, "lowest_mixture_of_other_formulas": [{"formula": "As2Se3", "space_group": "P2_1/c", "share_of_atoms": 0.962, "formation_energy_eV_per_atom": -0.137, "structure_is_from": "the Materials Project"}, {"formula": "Se", "share_of_atoms": 0.038}], "energy_above_that_mixture_meV_per_atom": 92}, "notes_on_the_results": {"notes": ["Through its 4 Se, As1 shares corners with 12 As (As–Se–As 121°). Through its 6 Se, As2 shares edges with 6 As, and corners with 3 As (As–Se–As 121°).", "The relaxed crystal is itself among the listed phases, one from Alexandria.", "No moments survive from a start with parallel spins."]}, "run_times": {"relaxation_and_ground_state": ["The learned potential PET-MAD, first guess at the structure, which DFT may not use (13 atoms): 13 s on 4 vCPUs (AMD EPYC).", "r²SCAN+rVV10 single point, 3 runs (13 atoms): from 11 s (3×3×3 k-mesh, spin-polarised) to 25 s (5×5×5 k-mesh, spin-polarised, light settings) on 4 vCPUs, summing to 52 s.", "r²SCAN+rVV10 relaxation, 3 runs (13 atoms): from 23 s (5×5×5 k-mesh, 6 steps) to 44 s (7×7×7 k-mesh, 4 steps) on 4 vCPUs, summing to 91 s.", "r²SCAN+rVV10 single point with band energies (13 atoms, 5×5×5 k-mesh, bands at 47 k-points): 55 s on 4 vCPUs (Intel Xeon Platinum 8488C).", "Together these used 14 vCPU-minutes."]}}